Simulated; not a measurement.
{"formula": "Y2CoPt3Ga4", "space_group": "P-4m2", "property": "relaxed structure and formation energy", "method": {"name": "r²SCAN", "program": "dft", "known_error": "On magnetic metals in our tests, it missed measured formation enthalpies by 0.08 eV per atom and volumes by 2% on average. Its competing phases and elements may have used any of our builds. Put on one zero, their energies agreed within 0.13 meV per atom in nine of ten, but about one magnetic run in fifty ended in another state."}, "notes": ["A learned potential took the relaxation's first steps, and DFT finished it. No distortion of lower symmetry was looked for, except any that an order of spins or orbitals brings, so the crystal may be unstable against one.", "The values with spin–orbit coupling rest on a further run, with no atom moved and the spins started along c. All the others leave it out.", "The hull is built from a list of measured and predicted phases of these elements, in the same method. Most of those were relaxed by a learned potential and then loosely by DFT, which in a few left the potential's cell as it was.", "In our tests the cohesive energies of 22 transition metals missed by 0.4 eV per atom on average, and a compound carries its elements' errors in proportion.", "The states at the Fermi level are averaged over about 0.1 eV.", "A label such as Pt1 counts that element's sites, in the structure's order.", "The formation energy is relative to hcp Y (ferromagnetic in r²SCAN, unlike the real metal; the moments lower that metal by about 40 meV per Y atom), ferromagnetic fcc Co (lower in r²SCAN than its usual form), fcc Pt and α-Ga.", "Our list of phases has no other structure of this formula, so none was compared.", "r²SCAN puts the magnetic metals Cr, Fe and Co too low in energy beside many of their compounds, so one that has been made can seem unstable, most of all where that element is among its competing phases. In our tests, the formation energies of CoSb, Co₂P, Zr₂Co, HfCo₂, FeGe, FeSi and Cr₃Si lay about 0.1 to 0.2 eV per atom above measured ones, but those of Pt's alloys with Cr or Fe (CrPt₃, FePt, FePt₃ and Fe₃Pt) lay about as far below.", "r²SCAN can give a metal moments that are too large, or that the real one lacks, and can choose the wrong order."], "values": {"formation_energy_eV_per_atom": -0.889, "energy_above_hull_meV_per_atom": 46, "cohesive_energy_eV_per_atom": 5.03, "band_gap_eV": 0.0, "states_at_fermi_level_per_eV_per_atom": 0.58, "unenhanced_sommerfeld_coefficient_mJ_per_K2_per_mol_of_atoms": 1.36, "density_g_per_cm3": 10.21, "volume_Å3_per_atom": 17.9, "magnetic_order": "antiferromagnetic", "kind_of_order_is_decided_in_this_method": true, "net_moment_μB_per_formula_unit": 0.0, "formation_energy_with_spin_orbit_eV_per_atom": -0.88, "band_gap_with_spin_orbit_eV": 0.0, "states_at_fermi_level_with_spin_orbit_per_eV_per_atom": 0.52, "dimensions_of_bonding": 3, "is_polar": false, "nearest_neighbours_Å": {"Co–Ga": 2.45, "Pt–Ga": 2.45, "Y–Ga": 3.15}, "neighbours": {"Y": "8 Ga (4 at 3.15 and 4 at 3.43 Å), 6 Pt (4 at 3.17 and 2 at 3.27 Å) and 2 Co at 3.27 Å", "Co": "4 Ga at 2.45 Å, 4 Pt at 2.91 Å and 4 Y at 3.27 Å [distorted cuboctahedron]", "Pt1": "4 Ga at 2.45 Å, 4 Co at 2.91 Å and 4 Y at 3.27 Å [distorted cuboctahedron]", "Pt2": "5 Ga (1 at 2.47 and 4 at 2.54 Å) and 4 Y at 3.17 Å", "Ga1 and Ga2": "4 Pt at 2.54 Å, 4 Ga at 2.91 Å and 4 Y at 3.43 Å [distorted cuboctahedron]", "Ga3": "2 Co at 2.45 Å, 3 Pt (2 at 2.45 and 1 at 2.47 Å) and 4 Y at 3.15 Å"}, "lowest_mixture_of_other_formulas": [{"formula": "Y4Pt7Ga6", "space_group": "Im-3m", "share_of_atoms": 0.425, "formation_energy_eV_per_atom": -1.127, "structure_is_from": "our own calculations"}, {"formula": "YPtGa2", "space_group": "Cmcm", "share_of_atoms": 0.3, "formation_energy_eV_per_atom": -1.015, "structure_is_by_analogy": true}, {"formula": "YPt2Ga4", "space_group": "Pnma", "share_of_atoms": 0.175, "formation_energy_eV_per_atom": -0.869, "structure_is_from": "Alexandria"}, {"formula": "Co", "share_of_atoms": 0.1}], "energy_above_that_mixture_meV_per_atom": 46}, "structure": {"cell": {"a": 4.112, "c": 10.59}, "sites": [["Y", "2g", 0, 0.5, 0.2404], ["Co", "1a", 0, 0, 0], ["Pt", "1b", 0.5, 0.5, 0], ["Pt", "2g", 0, 0.5, 0.6403], ["Ga", "1c", 0.5, 0.5, 0.5], ["Ga", "1d", 0, 0, 0.5], ["Ga", "2g", 0, 0.5, 0.8736]], "relaxed_in": "r²SCAN", "before_relaxation": {"source": "a calculated one from the Alexandria database", "space_group": "P-4m2", "cell": {"a": 4.088, "c": 10.882}, "sites": [["Y", "2g", 0, 0.5, 0.2394], ["Co", "1a", 0, 0, 0], ["Pt", "1b", 0.5, 0.5, 0], ["Pt", "2g", 0, 0.5, 0.6433], ["Ga", "1c", 0.5, 0.5, 0.5], ["Ga", "1d", 0, 0, 0.5], ["Ga", "2g", 0, 0.5, 0.8732]]}}, "run_times": {"relaxation_and_ground_state": ["The learned potential PET-OMat, first guess at the structure, which DFT may not use (10 atoms): 16 s on 4 vCPUs (AMD EPYC).", "r²SCAN single point, 12 runs (10 atoms): from 15 s (196 k-points, light settings) to 2.0 min (486 k-points, spin-polarised) on 4 vCPUs (AMD EPYC), summing to 9.8 min.", "r²SCAN single point, 7 runs (20 atoms, spin-polarised): from 18 s (100 k-points, light settings) to 70 s (240 k-points) on 16 vCPUs (AMD EPYC), summing to 3.6 min.", "r²SCAN relaxation, 6 runs (spin-polarised): from 22 s (10 atoms, 200 k-points, 5 steps) to 2.1 min (20 atoms, 240 k-points, 6 steps) on 16 vCPUs (AMD EPYC), summing to 5.3 min.", "r²SCAN relaxation (20 atoms, 120 k-points, spin-polarised, 8 steps): 17 min on 16 vCPUs (AMD EPYC).", "r²SCAN relaxation (20 atoms, 240 k-points, spin-polarised, 8 steps): 15 min on 32 vCPUs (AMD EPYC).", "r²SCAN single point, 2 runs (20 atoms, spin-polarised): 4.0 min (270 k-points) and 5.7 min (240 k-points) on 16 vCPUs (AMD EPYC).", "r²SCAN single point with band energies (20 atoms, 240 k-points, bands at 147 k-points, spin-polarised): 2.2 min on 16 vCPUs (AMD EPYC).", "r²SCAN single point with density of states (20 atoms, 72 k-points, 576-point k-mesh for the density of states, spin-polarised): 97 s on 16 vCPUs (AMD EPYC).", "r²SCAN+SOC single point with density of states (20 atoms, 72 k-points, 576-point k-mesh for the density of states): 2.4 min on 16 vCPUs (AMD EPYC).", "Together these used 20 vCPU-hours."]}}